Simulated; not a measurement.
{"formula": "Ni15Al4Sb", "space_group": "P4/mmm", "property": "electric field gradients and quadrupole couplings", "method": {"name": "r²SCAN", "program": "our DFT code", "known_error": "In our tests on 74 crystals, none a known magnet or with a U, 83 quadrupole couplings lay typically 10% from the measured ones, but small ones can be far off, and in four salts with nearly degenerate d orbitals Fe's Mössbauer splittings were mostly 1.6 to 3 times too large."}, "notes": ["The gradients are for atoms at rest. Vzz is the tensor's principal value of largest size. A coupling is the size of eQVzz/h, for the isotope's tabulated quadrupole moment Q (Stone, IAEA, INDC(NDS)-0833, 2021). A site's number counts its element's sites in the structure's order.", "Spin–orbit coupling is left out, which can move the gradients at and beside Sb. In our tests it moved some heavy elements' by next to nothing, and Bi's in Bi₂Se₃ by over half.", "The gradients are those of the magnetic state, whose order, uneven filling of the orbitals or slight distortion can give a site a gradient or an asymmetry that the structure's symmetry forbids. Where it makes a site's atoms differ, the largest is given. An NQR line leaves out the hyperfine field of that order, which would split it."], "caution": "Some of these results are doubtful; see the notes after them.", "structure": {"cell": {"a": 3.569, "c": 17.719}, "sites": [["Ni", "1a", 0, 0, 0], ["Ni", "2e", 0, 0.5, 0.5], ["Ni", "2g", 0, 0, 0.205], ["Ni", "2g", 0, 0, 0.4018], ["Ni", "4i", 0, 0.5, 0.1076], ["Ni", "4i", 0, 0.5, 0.304], ["Al", "2h", 0.5, 0.5, 0.2068], ["Al", "2h", 0.5, 0.5, 0.4021], ["Sb", "1c", 0.5, 0.5, 0]], "relaxed_in": "r²SCAN", "starting_structure": "a calculated one from the Materials Project"}, "values": {"sites": {"Ni1": {"Vzz_1e21_V_per_m2": -5.2, "asymmetry": 0.0, "isotope": "61Ni", "quadrupole_coupling_size_MHz": 20.4, "highest_NQR_line_MHz": 10.2}, "Ni2": {"Vzz_1e21_V_per_m2": -1.61, "asymmetry": 0.53, "isotope": "61Ni", "quadrupole_coupling_size_MHz": 6.29, "highest_NQR_line_MHz": 3.29}, "Ni3": {"Vzz_1e21_V_per_m2": -1.78, "asymmetry": 0.0, "isotope": "61Ni", "quadrupole_coupling_size_MHz": 6.98, "highest_NQR_line_MHz": 3.49}, "Ni4": {"Vzz_1e21_V_per_m2": -1.27, "asymmetry": 0.0, "isotope": "61Ni", "quadrupole_coupling_size_MHz": 4.98, "highest_NQR_line_MHz": 2.49}, "Ni5": {"Vzz_1e21_V_per_m2": -3.87, "asymmetry": 0.16, "isotope": "61Ni", "quadrupole_coupling_size_MHz": 15.2, "highest_NQR_line_MHz": 7.62}, "Ni6": {"Vzz_1e21_V_per_m2": -1.53, "asymmetry": 0.01, "isotope": "61Ni", "quadrupole_coupling_size_MHz": 5.99, "highest_NQR_line_MHz": 3.0}, "Al1": {"Vzz_1e21_V_per_m2": -0.07, "asymmetry": 0.0, "isotope": "27Al", "quadrupole_coupling_size_MHz": 0.265, "highest_NQR_line_MHz": 0.08}, "Al2": {"Vzz_1e21_V_per_m2": 0.09, "asymmetry": 0.0, "isotope": "27Al", "quadrupole_coupling_size_MHz": 0.31, "highest_NQR_line_MHz": 0.093}, "Sb": {"Vzz_1e21_V_per_m2": 6.41, "asymmetry": 0.0, "Vzz_axis": "along c", "isotope": "121Sb", "quadrupole_coupling_size_MHz": 84.2, "highest_NQR_line_MHz": 25.3}}}, "ground_state": {"method": "r²SCAN", "program": "our DFT code", "energy_above_hull_meV_per_atom": 7, "magnetic_order": "antiferromagnetic", "kind_of_order_is_decided_in_this_method": false}, "notes_on_the_results": {"notes": ["By Löwdin's projections, Sb's p orbital along the axis of Vzz holds 1.16 electrons, and the two across it 1.20 each on average. These counts move charge from anions to cations, so they compare only between sites with like neighbours, and to about 0.03 electron. In our tests an imbalance of under 0.2 electron followed the gradient poorly.", "The gradient at Ni1, Ni2, Ni3, Ni4, Ni5 and Ni6 is less sure than the known error says. In our repeats of gradients over 0.3 × 10²¹ V/m² that passed our other checks, our DFT code's and VASP's sizes differed by over a quarter at 17 of 48 sites of Ni and 12 of 44 of Ir, against 4% of all others.", "At Ni1, Ni2, Ni3, Ni4, Ni5, Ni6, Al1 and Al2, a coarser mesh of k-points may change the gradient by up to a quarter, or by 0.04 × 10²¹ V/m² where it is small.", "The remaining notes are on the crystal's structure and ground state.", "The magnetic order is undecided, since the lowest states are too close to rank with confidence. DFT often gives a metal weak moments that the real one lacks, so this one's may not be real."]}, "run_times": {"this_property": ["Our DFT code, r²SCAN single point with electric field gradients, 2 runs (40 atoms, spin-polarised): 51 s (128 k-points) and 80 s (200 k-points) on 16 vCPUs (AMD EPYC).", "Our DFT code, r²SCAN single point (40 atoms, 484 k-points, spin-polarised): 4.8 min on 16 vCPUs (AMD EPYC).", "Together these used 1.9 vCPU-hours."]}}